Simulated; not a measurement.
{"formula": "Hf3Nb2Ga3", "space_group": "P6_3/mcm", "property": "surface energy and work function", "of": {"face": "(1 0 -1 1)", "terminations": ["2 Hf, with Ga at 0.62 Å beneath it as cut", "Ga, with Nb at 0.09 Å beneath it as cut"]}, "method": {"name": "r²SCAN on a slab", "program": "dft", "known_error": "In our r²SCAN tests, work functions were 0.2 eV too low on average and up to 0.7 (37 faces of 16 crystals), and five elements' mean surface energies within 21% of measurement; compounds' are untested."}, "notes": ["The surface stress is rough: in our test on one face of a metal, it went from 0.8 to 1.9 N/m with the mesh and the thickness.", "The cut breaks 15.9 Hf–Ga (2.74 to 2.96 Å), 11.6 Hf–Hf (3.35 to 3.38 Å), 11.6 Hf–Nb (3.32 Å), 8.7 Nb–Ga (2.78 Å), 4.3 Ga–Ga (3.18 Å) and 2.9 Nb–Nb (2.72 Å) bonds per nm², for the two new faces together.", "The slab's two sides differ, so its energy and stress are their means, and any pair of numbers is in the order of the terminations.", "The slab is bare and stoichiometric. A learned potential (PET-OMat) chose its cut and starting positions, from which r²SCAN relaxed it, with its middle held. A reconstruction may have been missed, and no other thickness was tried.", "The values leave out spin–orbit coupling."], "structure": {"cell": {"a": 7.9, "c": 5.437}, "sites": [["Hf", "6g", 0.2472, 0, 0.25], ["Nb", "4d", "1/3", "2/3", 0], ["Ga", "6g", 0.6039, 0, 0.25]], "relaxed_in": "r²SCAN", "starting_structure": "a measured one from the Crystallography Open Database", "slab": {"atoms": 48, "thickness_A": 12.8, "surface_cell": {"a": 7.9, "b": 9.59, "gamma": 65.7}}}, "values": {"mean_surface_energy_J_per_m2": 2.35, "work_function_eV": [3.44, 3.88], "mean_tensile_surface_stress_averaged_over_directions_N_per_m": 1.5, "outer_atoms_move_out_from_slab_middle_A": [{"Hf": -0.34}, {"Ga": -0.24}]}, "ground_state": {"method": "r²SCAN", "program": "dft", "energy_above_hull_meV_per_atom": 0, "magnetic_order": "none"}, "notes_on_the_results": {"notes": ["Another cut of this face gives 2.33 J/m²."]}, "run_times": {"this_property": ["The learned potential PET-OMat, first guess at the structure, which DFT may not use (16 atoms): 8 s on 4 vCPUs (Intel Xeon).", "The learned potential PET-OMat, screening and relaxations of candidate slabs, 3 runs (at most 112 atoms): from 71 s (1 face) to 3.1 min (11 faces) on 16 vCPUs (AMD EPYC), summing to 6.3 min.", "r²SCAN relaxation in a fixed cell, 2 runs (32 atoms, cell with vacuum, 5 steps): 56 s (25 k-points) and 3.2 min (35 k-points) on 4 vCPUs (Intel Xeon).", "r²SCAN relaxation in a fixed cell, 2 runs (cell with vacuum): 32 s (32 atoms, 25 k-points, 4 steps) and 2.0 min (48 atoms, 20 k-points, 7 steps) on 16 vCPUs (AMD EPYC).", "r²SCAN relaxation in a fixed cell (48 atoms, 20 k-points, cell with vacuum, 6 steps): 8 s on one H100 GPU.", "r²SCAN single point, 5 runs: from 20 s (16 atoms, 588 k-points) to 4.1 min (16 atoms, 700 k-points) on 4 vCPUs, summing to 11 min.", "r²SCAN single point (32 atoms, 49 k-points, cell with vacuum): 27 s on 16 vCPUs (AMD EPYC).", "r²SCAN single point, 2 runs (48 atoms, 42 k-points, cell with vacuum): 6 to 7 s each on one H100 GPU.", "Together these used 3.5 vCPU-hours and 21 s of an H100.", "These runs were for 5 cuts of its faces together."]}}